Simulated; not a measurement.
{"formula": "SnO2", "space_group": "P4_2/mnm", "property": "a dopant's or impurity's charge states, levels and formation energy", "of": {"defect": "Al on Sn's site"}, "series": ["Guests on Sn's site in SnO2 (P4_2/mnm)", "Al on Sn's site in different crystals"], "results": {"r²SCAN": {"method": {"name": "r²SCAN supercell at one k-point, searched from several starting structures in PBEsol, corrected for its size, and set against HSE06's band edges", "program": "VASP 6.6.1 for the supercells and the alignment of the band edges, and our DFT code for the host's permittivities, gap in HSE06 and competing phases, with our own scripts for the search, the relaxations and the size correction", "known_error": "As it's run here, 23 levels of single acceptors were 0.20 eV from measured ones on average, or 48% of their mean depth, and mostly too deep. It gave no value for 1 more, which may be the harder ones. The tests of the method as it's run here weren't blind: the calculation, and our rules for which values count, were refined after results on those cases had been seen, though nothing was fitted to them. With earlier builds and no larger supercell, a blind test missed our pass mark on 15 acceptors, whose depths were 0.20 eV from measured ones on average (75% of the mean depth), and mostly too large. Formation energies were checked only for 8 interstitial 3d metals in Si, and were 0.43 eV (16%) from measured ones on average, and mostly too low.", "formation_energies": "They are VASP's, all raised by 0.16 eV, which is our DFT code's difference from it on single points at a charge of −1, each with its own elements. That is because VASP's PAW files here are lighter. At a charge of +3 the shifted energy still lies about 0.19 eV above our DFT code's."}, "values": {"host_band_gap_in_HSE06_eV": 2.85, "stable_charges": [1, 0, -1], "further_charges_may_be_stable": true, "transition_levels": [{"charges": "+1/0", "above_valence_band_eV": null, "below_conduction_band_eV": null}, {"charges": "0/-1", "above_valence_band_eV": 1.13, "below_conduction_band_eV": 1.72}], "formation_energy_with_fermi_level_at_valence_band_top_eV": {"+1": 2.19, "0": 2.22, "-1": 3.35}, "formation_energy_with_fermi_level_in_mid_gap_eV": 1.93, "growth_for_these_energies": {"favours_the_defect": "most", "chemical_potentials_from_elements_at_0_K_eV": {"Al": -6.62, "Sn": -3.41}, "in_equilibrium_with": ["O₂ gas at 1000 K and 1 bar", "solid Al₂O₃ from the Materials Project"]}, "unpaired_electrons": {"+1": 0, "0": 1, "-1": 0}}, "bader_charges": {"method": "Bader's partition of r²SCAN's density in our DFT code, on VASP's structures and spins, in units of e. They are usually much smaller than formal charges.", "by_the_cell's_charge": {"+3": {"guest": 2.6, "atom_that_it_replaces": 2.63, "nearest_neighbours": [{"element": "O", "count": 5, "mean_charge": -1.13, "in_the_perfect_crystal": -1.31}]}, "+1": {"guest": 2.6, "atom_that_it_replaces": 2.63, "nearest_neighbours": [{"element": "O", "count": 6, "mean_charge": -1.2, "in_the_perfect_crystal": -1.31}]}, "0": {"guest": 2.61, "atom_that_it_replaces": 2.63, "nearest_neighbours": [{"element": "O", "count": 6, "mean_charge": -1.33, "in_the_perfect_crystal": -1.31}]}, "−1": {"guest": 2.6, "atom_that_it_replaces": 2.63, "nearest_neighbours": [{"element": "O", "count": 6, "in_the_perfect_crystal": -1.31}]}}}, "second_code": {"method": "Our DFT code repeated the stable states in r²SCAN as single points on VASP's structures and spins, with its own PAW files and its own energies of the elements. It then searched each for a lower electronic state, with the spin free and the atoms held. The structures, the band edges, any change in a larger supercell and any hydrogen-like estimate are taken from the first calculation, so those aren't checked.", "levels_above_valence_band": {"(0/−1)": {"VASP_eV": 1.13, "dft_eV": 1.12, "difference_as_percent_of_the_gap": -0.4}}, "formation_energy_from_the_elements_in_mid_gap": {"dft_eV": -1.28, "difference_as_percent": 11.0}, "search_by_charge": {"+3": "It found a state 0.09 eV below its first run, with opposed moments and no net spin.", "+1": "It found no state more than 0.05 eV lower.", "0": "It found no state more than 0.05 eV lower.", "−1": "It found no state more than 0.05 eV lower."}}}, "HSE06": {"method": {"name": "HSE06 supercell at one k-point, with the atoms relaxed from where r²SCAN left them after a search in PBEsol, and also from where the other hybrid did, and corrected for its size", "program": "Our DFT code, after the semilocal runs in VASP 6.6.1, with our own scripts for the search, the relaxations and the size correction", "known_error": "As it's run here, 22 levels of single acceptors were 0.12 eV from measured ones on average, or 29% of their mean depth. It gave no value for 2 more, which may be the harder ones. The tests of the method as it's run here weren't blind: the calculation, and our rules for which values count, were refined after results on those cases had been seen, though nothing was fitted to them."}, "values": {"host_band_gap_eV": 2.86, "stable_charges": [3, 0, -1], "further_charges_may_be_stable": true, "transition_levels": [{"charges": "+3/0", "above_valence_band_eV": 0.67, "below_conduction_band_eV": 2.19}, {"charges": "0/-1", "above_valence_band_eV": 0.76, "below_conduction_band_eV": 2.11}], "capture_of_a_carrier": {"charge_before": 0, "captures": "electron", "zero_phonon_line_eV": 2.11, "relaxation_energy_eV": 1.19, "mean_phonon_energy_meV": 56, "huang_rhys_factor": 21.2, "classical_barrier_to_nonradiative_capture_eV": 0.17, "emission_peak_if_radiative_eV": 0.91, "emission_width_at_300_K_eV": 0.68}}}, "DD-RSH-CAM": {"method": {"name": "DD-RSH-CAM supercell at one k-point, with the atoms relaxed from where r²SCAN left them after a search in PBEsol, and also from where the other hybrid did, and corrected for its size", "program": "Our DFT code, after the semilocal runs in VASP 6.6.1, with our own scripts for the search, the relaxations and the size correction", "known_error": "As it's run here, 20 levels of single acceptors were 0.53 eV from measured ones on average, or 122% of their mean depth, and mostly too deep. We count that as a miss. It gave no value for 4 more, which may be the harder ones. The tests of the method as it's run here weren't blind: the calculation, and our rules for which values count, were refined after results on those cases had been seen, though nothing was fitted to them."}, "values": {"host_band_gap_eV": 4.14, "stable_charges": [3, 0, -1], "transition_levels": [{"charges": "+3/0", "above_valence_band_eV": 1.68, "below_conduction_band_eV": 2.46}, {"charges": "0/-1", "above_valence_band_eV": 2.02, "below_conduction_band_eV": 2.12}], "capture_of_a_carrier": {"charge_before": 0, "captures": "electron", "zero_phonon_line_eV": 2.12, "relaxation_energy_eV": 1.44, "mean_phonon_energy_meV": 56, "huang_rhys_factor": 25.5, "classical_barrier_to_nonradiative_capture_eV": 0.08, "emission_peak_if_radiative_eV": null, "emission_width_at_300_K_eV": null}, "further_charges_may_be_stable": true}}}, "formation_energy_from_the_elements_in_mid_gap": {"about": "The guest comes from its element at 0 K, and any atom that it replaces returns to its own, so no compound limits their chemical potentials. The Fermi level is in the middle of HSE06's gap, and each method has its own lowest charge there. The elements have r²SCAN's structures and magnetic orders in each method, but for weak moments and moves worth under 0.05 eV, and any change that r²SCAN found in a larger supercell is added in each. Unless it's noted otherwise, the r²SCAN and rev-vdW-DF2 values are VASP's, shifted by our DFT code's difference from it on single points in r²SCAN. The HSE06 value comes from the same code and supercells as its levels, with no dispersion forces. The rev-vdW-DF2 value comes from single points in VASP on r²SCAN's structures and spins, at each charge within 0.5 eV of the lowest in r²SCAN. HSE06's and rev-vdW-DF2's formation energies haven't been checked against measurements.", "r²SCAN": {"program": "VASP, shifted towards our DFT code", "charge": -1, "energy_eV": -1.28}, "HSE06": {"program": "our DFT code", "charge": -1, "energy_eV": -1.29, "by_charge_with_fermi_level_at_valence_band_top_eV": {"+3": -2.63, "0": -0.61, "−1": 0.14}}, "rev-vdW-DF2": {"program": "VASP, shifted towards our DFT code", "charge": -1, "energy_eV": -1.62}, "agreement": {"on_the_sign": "they agree", "spread_eV": 0.34, "spread_as_percent_of_the_mean_size": 24}}, "explaining_quantities": {"about": "These are for the first supercell, and the charges that came out stable, except those whose energy is only an estimate. Each functional relaxes from the last one's structure, and stops once it's predicted to gain under 8 meV more (16 in r²SCAN, after its first step), so distances may be a few hundredths of an Å off its own minimum, or still the last one's. One k-point can split bonds that should be equal, by as much as 6% for a soft centre in a narrow gap, and so a splitting of that size doesn't show a real distortion. A guest's move off its site may be false too. Orbitals are Kohn–Sham ones at the supercell's one k-point, which misses the band edges, and count from that functional's own valence-band top with no correction for the cell's charge, so they aren't transition levels. The nearest atoms needn't all be bonded.", "host_band_edges_on_r²SCAN's_structure_with_the_mean_potentials_aligned": {"r²SCAN": {"valence_band_top_eV": 0.0, "conduction_band_bottom_eV": 1.8}, "HSE06": {"valence_band_top_eV": -0.92, "conduction_band_bottom_eV": 1.93}}, "host_static_permittivity_in_r²SCAN_principal_values": [9.6, 12.0, 12.0], "r²SCAN": {"moments_and_shares": "within VASP's atomic spheres", "nearest_atoms_of_the_replaced_atom_Å": {"O": [2.06, 2.06, 2.07, 2.07, 2.07, 2.07]}, "by_charge": {"+3": {"is_settled": false, "nearest_atoms_Å": {"O": [1.74, 1.74, 1.81, 1.98, 1.99, 2.63]}, "guest_off_its_site_Å": 0.65, "largest_move_of_a_host_atom_Å": 1.88, "the_cell's_moment_μB": 0, "highest_filled_orbital": {"eV": -0.24, "percent_on_the_guest": 0}, "lowest_empty_orbital": {"eV": -0.06, "percent_on_the_guest": 0}}, "+1": {"no_atom_moved_in_this_functional": true, "nearest_atoms_Å": {"O": [1.82, 1.84, 1.94, 1.95, 1.97, 2.05]}, "guest_off_its_site_Å": 0.28, "largest_move_of_a_host_atom_Å": 0.97, "the_cell's_moment_μB": 0, "highest_filled_orbital": {"eV": -0.11, "percent_on_the_guest": 0}, "lowest_empty_orbital": {"eV": 2.59, "percent_on_the_guest": 0}}, "0": {"no_atom_moved_in_this_functional": true, "nearest_atoms_Å": {"O": [1.95, 1.95, 1.95, 1.95, 1.96, 1.96]}, "guest_off_its_site_Å": 0.0, "largest_move_of_a_host_atom_Å": 0.12, "the_cell's_moment_μB": 1, "moment_on_the_guest_μB": 0.0, "highest_filled_orbital": {"eV": -0.16, "percent_on_the_guest": 0}, "lowest_empty_orbital": {"eV": 0.05, "percent_on_the_guest": 0}}, "-1": {"no_atom_moved_in_this_functional": true, "nearest_atoms_Å": {"O": [1.95, 1.95, 1.96, 1.96, 1.96, 1.97]}, "guest_off_its_site_Å": 0.0, "largest_move_of_a_host_atom_Å": 0.11, "the_cell's_moment_μB": 0, "highest_filled_orbital": {"eV": 0.1, "percent_on_the_guest": 0}, "lowest_empty_orbital": {"eV": 2.84, "percent_on_the_guest": 0}}}}, "HSE06": {"moments_and_shares": "Hirshfeld's and Voronoi's, in our DFT code", "nearest_atoms_of_the_replaced_atom_Å": {"O": [2.06, 2.06, 2.06, 2.06, 2.06, 2.06]}, "by_charge": {"+3": {"nearest_atoms_Å": {"O": [1.74, 1.76, 1.77, 1.98, 2.15, 2.89]}, "guest_off_its_site_Å": 1.27, "largest_move_of_a_host_atom_Å": 2.01, "the_cell's_moment_μB": 0, "highest_filled_orbital": {"eV": -0.14, "percent_on_the_guest": 1}, "lowest_empty_orbital": {"eV": 3.6, "percent_on_the_guest": 0}}, "0": {"nearest_atoms_Å": {"O": [1.86, 1.96, 1.96, 1.96, 1.96, 2.09]}, "guest_off_its_site_Å": 0.18, "largest_move_of_a_host_atom_Å": 0.15, "the_cell's_moment_μB": 1, "moment_on_the_guest_μB": 0.01, "highest_filled_orbital": {"eV": -0.12, "percent_on_the_guest": 0}, "lowest_empty_orbital": {"eV": 1.66, "percent_on_the_guest": 0}}, "-1": {"nearest_atoms_Å": {"O": [1.96, 1.97, 1.97, 1.97, 1.98, 1.99]}, "guest_off_its_site_Å": 0.0, "largest_move_of_a_host_atom_Å": 0.1, "the_cell's_moment_μB": 0, "highest_filled_orbital": {"eV": 0.07, "percent_on_the_guest": 0}, "lowest_empty_orbital": {"eV": 3.93, "percent_on_the_guest": 1}}}}, "DD-RSH-CAM": {"moments_and_shares": "Hirshfeld's and Voronoi's, in our DFT code", "nearest_atoms_of_the_replaced_atom_Å": {"O": [2.06, 2.06, 2.06, 2.06, 2.07, 2.07]}, "by_charge": {"+3": {"nearest_atoms_Å": {"O": [1.73, 1.76, 1.77, 1.97, 2.11, 2.88]}, "guest_off_its_site_Å": 1.26, "largest_move_of_a_host_atom_Å": 2.05, "the_cell's_moment_μB": 0, "highest_filled_orbital": {"eV": -0.15, "percent_on_the_guest": 1}, "lowest_empty_orbital": {"eV": 4.93, "percent_on_the_guest": 0}}, "0": {"nearest_atoms_Å": {"O": [1.86, 1.96, 1.96, 1.96, 1.96, 2.1]}, "guest_off_its_site_Å": 0.18, "largest_move_of_a_host_atom_Å": 0.15, "the_cell's_moment_μB": 1, "moment_on_the_guest_μB": 0.01, "highest_filled_orbital": {"eV": -0.08, "percent_on_the_guest": 0}, "lowest_empty_orbital": {"eV": 4.14, "percent_on_the_guest": 1}}, "-1": {"nearest_atoms_Å": {"O": [1.97, 1.97, 1.97, 1.97, 1.99, 2.0]}, "guest_off_its_site_Å": 0.0, "largest_move_of_a_host_atom_Å": 0.09, "the_cell's_moment_μB": 0, "highest_filled_orbital": {"eV": 0.09, "percent_on_the_guest": 0}, "lowest_empty_orbital": {"eV": 5.28, "percent_on_the_guest": 1}}}}}, "structure": {"host": {"relaxed_in": "r²SCAN", "relaxed_by": "our DFT code", "cell": {"a": 4.759, "c": 3.201}, "sites": [["Sn", "2a", 0, 0, 0], ["O", "4f", 0.3059, 0.3059, 0]], "starting_structure": "a measured one from the Crystallography Open Database"}, "defect_in_r²SCAN": {"supercell_vectors_Å": [[9.519, 0.0, 0.0], [0.0, 9.519, 0.0], [0.0, 0.0, 9.603]], "the_16_nearest_atoms_from_the_guest_by_charge_Å": {"+3, not settled": [["O", -0.49, 0.48, -1.6], ["O", -0.43, 0.43, 1.63], ["O", 1.26, -1.27, -0.27], ["O", 1.71, 1.0, 0.02], ["O", -1.0, -1.71, 0.02], ["O", 1.48, -1.49, -1.58], ["O", -0.96, 2.78, 0.01], ["O", -2.78, 0.96, 0.01], ["Sn", -1.93, 1.93, 1.63], ["Sn", -1.94, 1.94, -1.62], ["Sn", 0.38, -0.38, -3.2], ["Sn", 0.35, -0.35, 3.32], ["Sn", 2.82, 1.91, 1.6], ["Sn", 2.82, 1.91, -1.59], ["Sn", -1.92, -2.83, 1.6], ["Sn", -1.92, -2.83, -1.59]], "+1": [["O", -1.16, -1.39, 0.09], ["O", -0.62, 1.0, -1.41], ["O", 1.67, 0.73, 0.65], ["O", -0.74, 0.89, 1.57], ["O", 1.08, -0.84, -1.42], ["O", 1.33, -0.52, 1.47], ["Sn", 0.27, 0.07, -3.06], ["Sn", 0.15, 0.17, 3.28], ["O", -3.09, 1.55, 0.07], ["Sn", -2.09, -2.3, -1.51], ["Sn", -2.11, 2.43, -1.51], ["Sn", -2.12, -2.32, 1.66], ["O", -1.22, 3.39, 0.08], ["O", -1.19, -1.38, -3.12], ["Sn", -2.11, 2.41, 1.67], ["O", 1.69, -3.21, 0.12]], "0": [["O", 0.89, -0.89, 1.49], ["O", -0.89, 0.89, 1.49], ["O", -0.89, 0.89, -1.49], ["O", 0.89, -0.89, -1.49], ["O", 1.38, 1.38, 0.0], ["O", -1.39, -1.39, 0.0], ["Sn", 0.0, 0.0, 3.15], ["Sn", 0.0, 0.0, -3.15], ["O", -1.47, 3.33, 0.0], ["O", 1.47, -3.33, 0.0], ["O", 3.33, -1.47, 0.0], ["O", -3.33, 1.47, 0.0], ["Sn", 2.34, 2.34, 1.58], ["Sn", 2.34, 2.34, -1.58], ["Sn", -2.35, -2.35, 1.58], ["Sn", -2.35, -2.35, -1.58]], "-1": [["O", -0.89, 0.89, 1.5], ["O", 0.89, -0.89, 1.5], ["O", -0.89, 0.89, -1.5], ["O", 0.89, -0.89, -1.5], ["O", 1.39, 1.39, 0.0], ["O", -1.39, -1.4, 0.0], ["Sn", 0.0, 0.0, 3.14], ["Sn", 0.0, 0.0, -3.15], ["O", -1.48, 3.33, 0.0], ["O", 1.47, -3.34, 0.0], ["O", 3.33, -1.48, 0.0], ["O", -3.34, 1.47, 0.0], ["Sn", 2.33, 2.33, 1.57], ["Sn", 2.33, 2.33, -1.57], ["Sn", -2.34, -2.34, 1.57], ["Sn", -2.34, -2.34, -1.57]]}}}, "notes": {"on all the methods": ["Charges from +3 to −1 were calculated, in a supercell of 72 atoms whose images lie 9.5 Å apart. There, at one mean-value k-point, away from Γ, VASP relaxed 69 defect structures with PBEsol, and then, with r²SCAN, the best at each charge that the defect held. A relaxation stops, often at its first step in the second functional, once it is predicted to gain under 4 meV more in the first or 8 meV in the second (16 after its first step), and that gain is counted. One that runs out of steps may have up to 50 meV left. The size correction (after Kumagai and Oba) uses a static permittivity of 9.6 to 12.0 by axis. Of the structures in PBEsol, 32 began from random distortions, at charges of +2, +1, 0 and −1, and twelve of these came to no usable end. Where PBEsol left other forms near the best there, the lowest few were relaxed in r²SCAN too. Last, at +2, eleven in PBEsol began with two of the host's O atoms joined, which led to a lower state at a charge of +3 and +2. That stage, with its finds carried to nearby charges, lowered the first supercell's own state by 1.92 eV at +3 and 0.43 eV at +2.", "With r²SCAN, VASP also ran the states that are stable or nearly so in a larger supercell, of 144 atoms whose images lie 13.5 Å apart, but at a charge of +3, a filled level lies too near an empty one there to be sure that it holds its electrons. So they all keep the first cell's energies, of which that state's is less sure than usual.", "Only the nearest neighbours are listed, so longer bonds may be left out.", "Every value leaves out spin–orbit coupling, which in r²SCAN hardly changes the host's gap.", "The host was relaxed with its symmetry kept. On a coarser k-mesh that both codes took, VASP's gap with the supercell's PAW files differs from our DFT code's in HSE06 by −0.016 eV (−0.5%), and in DD-RSH-CAM by −0.038 eV (−0.9%).", "DD-RSH-CAM's share of exact exchange comes from the electronic permittivity in r²SCAN, and wasn't made self-consistent. Fitted to the screening in the random-phase approximation on r²SCAN's bands, its inverse range is 1.46 Å⁻¹.", "The search can still miss a lower structure. In 91 settled defects of a random sample, twelve further random starting structures at each charge that they held lowered the least energy at some Fermi level by over 0.1 eV in 11, in r²SCAN's first supercell. The median of those falls was 0.4 eV (17% of the gap), and the largest 1.9 eV. Counting unstable charges too, 27 of 424 states fell by over 0.1 eV. This record's values include no such further random structures.", "At a charge of +2, the search's last stage replaced its earlier state, for a gain of under 0.5 eV. That earlier state could still be the lower in a larger supercell or a hybrid.", "To scale any error here, 0.1 eV is 3.5% of this crystal's gap in HSE06. The tests and other runs of ours that the methods' notes cite mostly used earlier builds of the programs."], "on r²SCAN": ["At a charge of +3, r²SCAN in our DFT code has a state with opposed moments and no net spin that lies 0.09 eV lower on the same structure. It has a carrier in a wide orbital, which that functional's narrow gap favours, so it may be false.", "Aligned by the mean electrostatic potential, HSE06's valence-band top lies 0.92 eV below r²SCAN's, and its conduction-band bottom 0.13 eV above r²SCAN's, whose gap is 1.80 eV with the supercell's settings. Unless it is said below, a deep level stays put while those edges move, so its depth changes by that edge's shift.", "It isn't clear whether one of its orbitals shifts with a band edge from r²SCAN to HSE06, which leaves its donor level and its level (+3/+1) unsettled.", "At a charge of −1, it has 6 O at 1.96 Å, where Sn had 6 O at 2.06 Å. At a charge of 0, with one unpaired electron and 59% of the atoms' spin on six O, it has 6 O at 1.95 Å, where Sn had 6 O at 2.06 Å. At a charge of +1, it has 6 O at 1.82 to 2.05 Å, where Sn had 6 O at 2.06 Å, and lies 0.3 Å off the site, and one O atom has moved 1.0 Å off its site, and two O have formed a bond of 1.53 Å. At a charge of +3, it has 5 O at 1.74 to 1.99 Å, where Sn had 6 O at 2.06 Å (of which 1 O is now 2.63 Å away), and lies 0.6 Å off the site, and one O atom has moved 1.9 Å off its site, and two O have formed a bond of 1.35 Å.", "The following capture's numbers are only for information, and aren't settled, since its level may in truth be shallow. At a charge of 0 the defect can capture an electron from the conduction-band bottom, which frees 1.72 eV. The atoms then move, by 0.5 amu^½ Å in mass-weighted distance, and give 0.34 eV to phonons, so the emission peaks at 1.39 eV. Of that relaxation, 0.27 eV is the correction for the cell's size, mostly for the ions' polarisation beyond it. The motion and its forces are only those within the cell. They relax too little within the cell for the phonons' energy to be told from noise, but by a classical estimate the band is 0.31 eV wide at half its height at 300 K. As it came, that energy is 74 meV, for a Huang–Rhys factor of 4.6, which is only for information. The two states' parabolas cross 1.4 eV up, which is the classical barrier to capture without light. Any error in HSE06's gap passes into these energies.", "The energy at a charge of +3 turns on whether one of its orbitals shifts with a band edge from r²SCAN to HSE06, so neither that nor its levels are settled. Whether a charge more positive than +1 is stable isn't known, since that turns on an energy that this method can't give.", "These numbers aren't settled, and are only for information. With the Fermi level at the valence-band top, the formation energy came out at 2.15 eV at a charge of +3 and 2.18 eV at +2. Counted from the valence-band top, the runs put the level (+3/+1) at 0.02 eV and the level (+1/0) at 0.03 eV.", "O₂ is taken as no richer than at 1000 K and 1 bar, and all else is at 0 K.", "The depth of the level (0/−1) is nearly all the valence-band top's move to HSE06's and the size correction, so it may in truth be shallow. HSE06 often makes so wide a gap too narrow, by a few tenths of an eV or, in the widest, by over 2 eV, so levels may lie further from one edge or both than is given, and one just inside the true gap may be missed. The edges' error also passes into the formation energies of charged states, and of those with a shallow or localised carrier.", "The chemical potentials rest on energies at 0 K in r²SCAN, by our DFT code, of the elements, the host and any competing phases, each relaxed within its symmetry and searched for lower magnetic states in small cells. Those phases were picked from lists of known and predicted crystals by earlier calculations and learned potentials' estimates, so one may have been missed. Unmeasured cells that seem to be only the host with a little of the guest weren't counted.", "Between the charges +3 and +1 this Al's Bader charge changes by only 0.01 e, so the carriers that make that difference probably lie mostly on the host's atoms.", "Between the charges +1 and 0 this Al's Bader charge changes by only 0.01 e, so the carriers that make that difference probably lie mostly on the host's atoms.", "Between the charges 0 and −1 this Al's Bader charge changes by only 0.01 e, so the carriers that make that difference probably lie mostly on the host's atoms.", "This Al has no valence electron left to give once the defect's charge is −1, so at +1 and +3 the further holes are on the host's atoms."], "on HSE06": ["Our DFT code then relaxed the perfect cell and eight of the defect's structures in HSE06, on the same lattice. The perfect cell's atoms hardly moved. The valence-band top and the gap of 2.86 eV are HSE06's by our DFT code for the crystal's own cell, whose atoms were relaxed likewise, but on a k-mesh and with its symmetry kept. That widened the gap by 0.01 eV.", "At each structure's end our DFT code searched for a lower electronic state, with the net spin free. The atoms were held in that search, so it can miss a state that is lower only once they have moved. For the states that count it found none more than 0.03 eV lower.", "At a charge of +3 the defect was also relaxed from the structure and spin that it has in DD-RSH-CAM, which gave the state that counts, whose gain on relaxing is from there. At a charge of 0 the defect was also relaxed from the structure and spin that it has in DD-RSH-CAM, which gave the state that counts, whose gain on relaxing is from there.", "As the Fermi level rises through the gap, the defect's charge goes from +3 to 0, then −1. (+3/0) lies 0.67 eV above the valence-band top and 2.19 eV below the conduction-band bottom. It takes more than one electron at once (negative U), and there the charge +2 lies 0.58 eV higher and +1 lies 0.08 eV higher. (0/−1) lies 0.76 eV above the valence-band top and 2.11 eV below the conduction-band bottom.", "Counting from the valence-band top, the study from r²SCAN's energies, in HSE06's gap of 2.85 eV on r²SCAN's structure, has (+3/+1) at 0.02 eV; (+1/0) at 0.03 eV; (0/−1) at 1.13 eV. Not all of that study's levels are settled.", "At a charge of −1, it has 6 O at 1.97 Å, where Sn had 6 O at 2.06 Å. At a charge of 0, with one unpaired electron and 81% of the atoms' spin on one O, it has 6 O at 1.86 to 2.09 Å, where Sn had 6 O at 2.06 Å. At a charge of +3, it has 5 O at 1.74 to 2.15 Å, where Sn had 6 O at 2.06 Å (of which 2 O are now 2.89 to 2.91 Å away), and lies 1.3 Å off the site, and one O atom has moved 2.0 Å off its site, and two O have formed a bond of 1.39 Å.", "At a charge of +1 it can rearrange, but the best such structure that was found misses being stable by 0.08 eV where it comes nearest: it has 6 O at 1.81 to 2.05 Å, where Sn had 6 O at 2.06 Å, and lies 0.3 Å off the site, and one O atom has moved 1.0 Å off its site, and two O have formed a bond of 1.49 Å.", "The defect's own relaxation in HSE06 gained 0.04 eV at +3, 0.16 eV at +2, 0.05 eV at +1, 0.01 eV at 0 and 0.02 eV at −1.", "At a charge of 0 the defect can capture an electron from the conduction-band bottom, which frees 2.11 eV. The atoms then move, by 2.4 amu^½ Å in mass-weighted distance, and give 1.19 eV to phonons, so the emission peaks at 0.91 eV. Of that relaxation, 0.32 eV is the correction for the cell's size, mostly for the ions' polarisation beyond it. The motion and its forces are only those within the cell. By the forces that set off that motion, the phonons' mean energy is 56 meV, and so the Huang–Rhys factor is 21. That makes the band 0.61 eV wide at half its height in the cold, and 0.68 eV at 300 K. The two states' parabolas cross 0.17 eV up, which is the classical barrier to capture without light. Any error in HSE06's gap passes into these energies. Stiff modes rule the phonons' mean energy, so the Huang–Rhys factor is a lower bound. This hybrid's light, as it's calculated here, wasn't checked against measurement.", "In the study in r²SCAN, the last hole at a charge of +3 is bound hardly more deeply, if at all, than one that traps itself in the perfect crystal, which gains 0.19 eV with its self-interaction avoided. So it may belong or pass to the host, and that charge may not be stable. HSE06 often makes so wide a gap too narrow, by a few tenths of an eV or, in the widest, by over 2 eV, so levels may lie further from one edge or both than is given, and one just inside the true gap may be missed.", "The search can miss holes that are trapped on separate anions, and the hybrid was given a further start for them only where its notes say so, on one choice of atoms. So a state with several holes may lie lower than any here, by some tenths of an eV or more, which would move or add levels on the valence band's side.", "At a charge of +3, some of the holes are in a bond between the host's own O atoms. In HSE06 the lowest such bond that we found in the perfect crystal, calculated likewise, has its own level (+2/0) 0.28 eV below the valence-band top. To move two of the defect's holes into one far away would cost 1.99 eV at +3 (by that bond's energy in the first supercell). The perfect crystal wasn't tried with several such bonds, which may attract each other, so a level at which a second one forms may still be the host's.", "This Al has no valence electron left to give once the defect's charge is −1, so at +3 the further holes are on the host's atoms."], "on DD-RSH-CAM": ["Our DFT code then relaxed the perfect cell and seven of the defect's structures in DD-RSH-CAM, on the same lattice. The perfect cell's atoms moved by up to 0.01 Å, which gained 0.02 eV, and the defect's structures were given the same moves beforehand. The valence-band top and the gap of 4.14 eV are DD-RSH-CAM's by our DFT code for the crystal's own cell, whose atoms were relaxed likewise, but on a k-mesh and with its symmetry kept. That widened the gap by 0.02 eV. DD-RSH-CAM's share of exact exchange falls from 100% at short range to 24% at long range, which is the inverse of the crystal's electronic permittivity, and is half way between at 0.3 Å.", "At each structure's end our DFT code searched for a lower electronic state, with the net spin free. The atoms were held in that search, so it can miss a state that is lower only once they have moved. For the states that count it found none more than 0.03 eV lower.", "At a charge of +3 the defect was also relaxed from the structure and spin that it has in HSE06, which gave no clearly lower state that it holds tightly.", "As the Fermi level rises through the gap, the defect's charge goes from +3 to 0, then −1. (+3/0) lies 1.68 eV above the valence-band top and 2.46 eV below the conduction-band bottom. It takes more than one electron at once (negative U), and there the charge +2 lies 0.49 eV higher and +1 lies 0.24 eV higher. (0/−1) lies 2.02 eV above the valence-band top and 2.12 eV below the conduction-band bottom.", "Counting from the valence-band top, the study from r²SCAN's energies, in HSE06's gap of 2.9 eV, has (+3/+1) at 0.02 eV; (+1/0) at 0.03 eV; (0/−1) at 1.13 eV. That puts (+3/+1) 2.83 eV, (+1/0) 2.82 eV and (0/−1) 1.72 eV below HSE06's conduction-band bottom. Not all of that study's levels are settled.", "At a charge of −1, it has 6 O at 1.97 to 2.00 Å, where Sn had 6 O at 2.06 Å. At a charge of 0, with one unpaired electron and 89% of the atoms' spin on one O, it has 6 O at 1.86 to 2.10 Å, where Sn had 6 O at 2.06 Å. At a charge of +3, it has 5 O at 1.73 to 2.11 Å, where Sn had 6 O at 2.06 Å (of which 2 O are now 2.89 Å away), and lies 1.3 Å off the site, and one O atom has moved 2.0 Å off its site, and two O have formed a bond of 1.39 Å.", "At a charge of +1 it can rearrange, but the best such structure that was found misses being stable by 0.24 eV where it comes nearest: it has 6 O at 1.81 to 2.05 Å, where Sn had 6 O at 2.06 Å, and lies 0.3 Å off the site, and one O atom has moved 1.0 Å off its site, and two O have formed a bond of 1.46 Å.", "The defect's own relaxation in DD-RSH-CAM gained 2.88 eV at +3, 0.31 eV at +2, 0.13 eV at +1, 0.86 eV at 0 and 0.04 eV at −1.", "At a charge of 0 the defect can capture an electron from the conduction-band bottom, which frees 2.12 eV. Of that relaxation, 0.34 eV is the correction for the cell's size, mostly for the ions' polarisation beyond it. The motion and its forces are only those within the cell. By the forces that set off that motion, the phonons' mean energy is 56 meV, and so the Huang–Rhys factor is 26. That makes the band 0.67 eV wide at half its height in the cold, and 0.75 eV at 300 K. The two states' parabolas cross 0.08 eV up, which is the classical barrier to capture without light. Any error in DD-RSH-CAM's gap passes into these energies. Stiff modes rule the phonons' mean energy, so the Huang–Rhys factor is a lower bound. By these energies so much of what the capture frees goes to phonons that it would hardly give light, so its peak and width are only for information. This hybrid's light, as it's calculated here, wasn't checked against measurement.", "In the study in r²SCAN, the last hole at a charge of +3 is bound hardly more deeply, if at all, than one that traps itself in the perfect crystal, which gains 0.19 eV with its self-interaction avoided. So it may belong or pass to the host, and that charge may not be stable. In our tests on oxides of Zn, Cd or main-group metals, DD-RSH-CAM's gap was usually wider than the measured one, in nine of them by 0.7 eV on average. So this gap may be too wide, and levels may lie nearer one edge or both than is given.", "The search didn't go past a charge of +3, at which two O are bonded to each other. Such a state can often take a further hole, so a higher charge may be stable.", "The search can miss holes that are trapped on separate anions, and the hybrid was given a further start for them only where its notes say so, on one choice of atoms. So a state with several holes may lie lower than any here, by some tenths of an eV or more, which would move or add levels on the valence band's side.", "At a charge of +3, some of the holes are in a bond between the host's own O atoms. In DD-RSH-CAM the lowest such bond that we found in the perfect crystal, calculated likewise, has its own level (+2/0) 0.72 eV above the valence-band top. To move two of the defect's holes into one far away would cost 2.14 eV at +3 (by that bond's energy in the first supercell). The perfect crystal wasn't tried with several such bonds, which may attract each other, so a level at which a second one forms may still be the host's.", "This Al has no valence electron left to give once the defect's charge is −1, so at +3 the further holes are on the host's atoms."]}, "run_times": ["HSE06 single point, with a search for lower states, in our DFT code (72 atoms): 282 s on 8 vCPUs (AMD EPYC).", "HSE06 relaxation, with a search for lower states, in our DFT code, 4 runs (72 atoms): 135 to 3,337 s each on 8 vCPUs (AMD EPYC, Intel Xeon).", "HSE06 band edges of the host in our DFT code (6 atoms): 7 s on 16 vCPUs (AMD EPYC).", "HSE06 relaxation of the host's own cell in our DFT code (6 atoms): 16 s on 8 vCPUs (AMD EPYC).", "HSE06 band edges of the host in our DFT code (6 atoms): 15 s on 8 vCPUs (AMD EPYC).", "HSE06 relaxation, with a search for lower states, in our DFT code, 5 runs (72 atoms): 13 to 30 s each on one H200.", "DD-RSH-CAM single point, with a search for lower states, in our DFT code (72 atoms): 334 s on 8 vCPUs (AMD EPYC).", "DD-RSH-CAM relaxation, with a search for lower states, in our DFT code, 4 runs (72 atoms): 217 to 4,116 s each on 8 vCPUs (AMD EPYC, Intel Xeon).", "DD-RSH-CAM band edges of the host in our DFT code (6 atoms): 11 s on 16 vCPUs (AMD EPYC).", "DD-RSH-CAM relaxation of the host's own cell in our DFT code (6 atoms): 16 s on 8 vCPUs (AMD EPYC).", "DD-RSH-CAM band edges of the host in our DFT code (6 atoms): 15 s on 8 vCPUs (AMD EPYC).", "DD-RSH-CAM relaxation, with a search for lower states, in our DFT code, 4 runs (72 atoms): 22 to 50 s each on one H200.", "HSE06 single point, with a search for lower states, in our DFT code (72 atoms): 9 s on one H200.", "DD-RSH-CAM single point, with a search for lower states, in our DFT code (72 atoms): 16 s on one H200.", "HSE06 single point of a reference in our DFT code, 2 runs (1 to 2 atoms): 11 to 22 s each on 8 vCPUs (AMD EPYC).", "r²SCAN single point, with a search for lower states, in our DFT code, 5 runs (72 atoms): 32 to 301 s each on 8 vCPUs (AMD EPYC, Intel Xeon).", "r²SCAN single point of a reference in our DFT code, 2 runs (1 to 2 atoms): 3 s each on 8 vCPUs (AMD EPYC)."]}